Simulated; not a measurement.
{"formula": "Mg5Pd6Al", "space_group": "Immm", "property": "orbital make-up of the electronic states", "method": {"name": "r²SCAN, with Löwdin's projections of the states", "program": "our DFT code", "known_error": "In our tests on 61 crystals, our DFT code and VASP agreed within 0.05 eV on a centre and 1 point on a share nine times in ten, but another choice of orbitals often changes a share by 10 to 60% of itself, and typically moves a centre by 0.1 eV, or by 0.3 for an early metal's d and 0.7 for a metal's p."}, "notes": ["Our DFT code projects the states on free atoms' orbitals, made orthogonal by Löwdin's method, and our own script averages over energy, so counts and shares are approximate.", "A shell's centre is the mean energy of the middle 80% of its filled states, over all its element's atoms, and its marks are the means around their 10% and 90% points. Its count includes its share of the bonds, so a formally empty shell has one too.", "Energies are from the Fermi level, and states are counted down to −12 eV, or −17 for Al 3p. A shell may have gaps between its marks, so its centre is a mean and needn't be a level. Weight in a distant band can pull a mark far out, and the centre too.", "Densities of states are of both spins, and are converged to about 5%, except beside narrow peaks and in dips. Those at the Fermi level are averaged over about 0.1 eV, so beside a steep edge they take in its tail."], "caution": "Some of these results are doubtful; see the notes after them.", "structure": {"cell": {"a": 4.439, "b": 6.267, "c": 13.306}, "sites": [["Mg", "2a", 0, 0, 0], ["Mg", "4i", 0, 0, 0.3295], ["Mg", "4j", 0.5, 0, 0.1655], ["Pd", "4h", 0, 0.2367, 0.5], ["Pd", "8l", 0, 0.2572, 0.1616], ["Al", "2d", 0.5, 0, 0.5]], "relaxed_in": "r²SCAN", "starting_structure": "a calculated one from the Alexandria database"}, "values": {"filled_shells": {"Pd 4d": {"electrons_per_atom": 9.6, "centre_eV": -3.38, "lower_mark_eV": -4.7, "upper_mark_eV": -2.2}, "Al 3p": {"electrons_per_atom": 2.6, "centre_eV": -3.42, "lower_mark_eV": -5.9, "upper_mark_eV": -0.4}}, "states_at_the_fermi_level_per_eV_per_atom": 0.38, "mean_states_per_eV_per_atom_in_ranges_from_the_fermi_level": {"−1.5 to 0 eV": 0.26, "−0.3 to 0 eV": 0.4, "0 to 0.3 eV": 0.36, "0 to 1.5 eV": 0.3}, "shares_at_the_fermi_level_percent": {"Pd 4d": 30, "Al 3p": 14, "the rest": 56}, "states_at_the_fermi_level_per_eV_per_atom_of_its_element": {"Pd 4d": 0.23, "Al 3p": 0.66}}, "ground_state": {"method": "r²SCAN", "program": "our DFT code", "energy_above_hull_meV_per_atom": 0, "magnetic_order": "none"}, "notes_on_the_results": {"notes": ["Within 1.5 eV of the Fermi level the density of states, per eV and atom and averaged over about 0.1 eV, is highest (0.45) at −0.35 eV. Within 1.5 eV of the Fermi level it is lowest (0.16) at −0.75 eV.", "The rest of the states lies in shells that aren't named, such as most elements' outer s, or in no orbital, as between the atoms. At the Fermi level it is so large that the named shells are a poor description. Most metals' empty p shells aren't projected on, so their neighbours' counts and shares take in part of that weight."]}, "run_times": {"this_property": ["Our DFT code, r²SCAN single point with density of states (12 atoms, 9×9×9 k-mesh, 16×16×16 k-mesh for the density of states): 48 s on 16 vCPUs (AMD EPYC)."]}}